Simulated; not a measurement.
{"formula": "La3U2O10", "space_group": "P1", "property": "electric field gradients and quadrupole couplings", "method": {"name": "r²SCAN+U (U = 1 eV on uranium)", "program": "dft", "known_error": "In our tests on 74 crystals, none a known magnet or with a U, 83 quadrupole couplings lay typically 10% from the measured ones, but small ones can be far off, and in four salts with nearly degenerate d orbitals Fe's Mössbauer splittings were mostly 1.6 to 3 times too large."}, "notes": ["The gradients are for atoms at rest. Vzz is the tensor's principal value of largest size. A coupling is the size of eQVzz/h, for the isotope's tabulated quadrupole moment Q (Stone, IAEA, INDC(NDS)-0833, 2021). A site's number counts its element's sites in the structure's order.", "Spin–orbit coupling is left out, which can move the gradients at and beside U. In our tests it moved some heavy elements' by next to nothing, and Bi's in Bi₂Se₃ by over half.", "The gradients are those of the magnetic state, whose order, uneven filling of the orbitals or slight distortion can give a site a gradient or an asymmetry that the structure's symmetry forbids. Where it makes a site's atoms differ, the largest is given. An NQR line leaves out the hyperfine field of that order, which would split it.", "The remaining notes are on the crystal's structure and ground state.", "The ground state's moments on uranium are the spins alone, without the orbital moments that spin–orbit coupling brings. The real moments on uranium, and their order, may be quite different, or they may vanish.", "In our tests on UO₂, CeO₂ and CeF₃, the gap in r²SCAN+U was about 1 to 3 eV too narrow (against the measured gaps in Chen and Kaltsoyannis, J. Phys. Chem. C 126, 11426, 2022; Lukens et al., Chemical Science, 2023; and Itoh et al., Journal of Luminescence, 2009).", "With spin–orbit coupling a gap in r²SCAN+U is usually too narrow, so it needn't be nearer the real one than the gap without.", "r²SCAN+U can choose the wrong magnetic order, or give one to a crystal that really has none.", "With a U, an order of the f orbitals can distort a crystal far more than it really does."], "caution": "Some of these results are doubtful; see the notes after them.", "values": {"sites": {"La1": {"Vzz_1e21_V_per_m2": -13.5, "asymmetry": 0.48, "Vzz_axis": "towards a neighbouring O", "isotope": "139La", "quadrupole_coupling_size_MHz": 67.5, "highest_NQR_line_MHz": 14.1}, "La2": {"Vzz_1e21_V_per_m2": -5.48, "asymmetry": 0.82, "Vzz_axis": "at 18° to its shortest bond (to O)", "isotope": "139La", "quadrupole_coupling_size_MHz": 27.3, "highest_NQR_line_MHz": 5.43}, "La3": {"Vzz_1e21_V_per_m2": 6.57, "asymmetry": 0.59, "Vzz_axis": "at 81° to its shortest bond (to O)", "isotope": "139La", "quadrupole_coupling_size_MHz": 32.7, "highest_NQR_line_MHz": 6.75}, "La4": {"Vzz_1e21_V_per_m2": 8.46, "asymmetry": 0.66, "Vzz_axis": "at 89° to its shortest bond (to O)", "isotope": "139La", "quadrupole_coupling_size_MHz": 42.1, "highest_NQR_line_MHz": 8.61}, "La5": {"Vzz_1e21_V_per_m2": 5.38, "asymmetry": 0.51, "Vzz_axis": "at 89° to its shortest bond (to O)", "isotope": "139La", "quadrupole_coupling_size_MHz": 26.8, "highest_NQR_line_MHz": 5.59}, "La6": {"Vzz_1e21_V_per_m2": 6.62, "asymmetry": 0.84, "Vzz_axis": "at 87° to its shortest bond (to O)", "isotope": "139La", "quadrupole_coupling_size_MHz": 33.0, "highest_NQR_line_MHz": 6.54}, "U1": {"Vzz_1e21_V_per_m2": null}, "U2": {"Vzz_1e21_V_per_m2": null}, "U3": {"Vzz_1e21_V_per_m2": null}, "U4": {"Vzz_1e21_V_per_m2": null}, "O1": {"Vzz_1e21_V_per_m2": -0.59, "asymmetry": 0.19, "isotope": "17O", "quadrupole_coupling_size_MHz": 0.368, "highest_NQR_line_MHz": 0.11}, "O2": {"Vzz_1e21_V_per_m2": 2.52, "asymmetry": 0.59, "isotope": "17O", "quadrupole_coupling_size_MHz": 1.56, "highest_NQR_line_MHz": 0.442}, "O3": {"Vzz_1e21_V_per_m2": 2.48, "asymmetry": 0.5, "isotope": "17O", "quadrupole_coupling_size_MHz": 1.53, "highest_NQR_line_MHz": 0.441}, "O4": {"Vzz_1e21_V_per_m2": 2.25, "asymmetry": 0.95, "isotope": "17O", "quadrupole_coupling_size_MHz": 1.39, "highest_NQR_line_MHz": 0.371}, "O5": {"Vzz_1e21_V_per_m2": 2.47, "asymmetry": 0.37, "isotope": "17O", "quadrupole_coupling_size_MHz": 1.53, "highest_NQR_line_MHz": 0.447}, "O6": {"Vzz_1e21_V_per_m2": 2.72, "asymmetry": 0.72, "isotope": "17O", "quadrupole_coupling_size_MHz": 1.68, "highest_NQR_line_MHz": 0.466}, "O7": {"Vzz_1e21_V_per_m2": 2.26, "asymmetry": 0.59, "isotope": "17O", "quadrupole_coupling_size_MHz": 1.4, "highest_NQR_line_MHz": 0.397}, "O8": {"Vzz_1e21_V_per_m2": 2.29, "asymmetry": 0.57, "isotope": "17O", "quadrupole_coupling_size_MHz": 1.41, "highest_NQR_line_MHz": 0.402}, "O9": {"Vzz_1e21_V_per_m2": 2.68, "asymmetry": 0.59, "isotope": "17O", "quadrupole_coupling_size_MHz": 1.66, "highest_NQR_line_MHz": 0.469}, "O10": {"Vzz_1e21_V_per_m2": 2.51, "asymmetry": 0.39, "isotope": "17O", "quadrupole_coupling_size_MHz": 1.55, "highest_NQR_line_MHz": 0.452}, "O11": {"Vzz_1e21_V_per_m2": 1.21, "asymmetry": 0.87, "isotope": "17O", "quadrupole_coupling_size_MHz": 0.749, "highest_NQR_line_MHz": 0.202}, "O12": {"Vzz_1e21_V_per_m2": 1.19, "asymmetry": 0.28, "isotope": "17O", "quadrupole_coupling_size_MHz": 0.738, "highest_NQR_line_MHz": 0.218}, "O13": {"Vzz_1e21_V_per_m2": -1.13, "asymmetry": 0.91, "isotope": "17O", "quadrupole_coupling_size_MHz": 0.698, "highest_NQR_line_MHz": 0.187}, "O14": {"Vzz_1e21_V_per_m2": 2.28, "asymmetry": 0.58, "isotope": "17O", "quadrupole_coupling_size_MHz": 1.41, "highest_NQR_line_MHz": 0.4}, "O15": {"Vzz_1e21_V_per_m2": 2.21, "asymmetry": 0.7, "isotope": "17O", "quadrupole_coupling_size_MHz": 1.37, "highest_NQR_line_MHz": 0.381}, "O16": {"Vzz_1e21_V_per_m2": -1.36, "asymmetry": 0.68, "isotope": "17O", "quadrupole_coupling_size_MHz": 0.843, "highest_NQR_line_MHz": 0.235}, "O17": {"Vzz_1e21_V_per_m2": 1.14, "asymmetry": 0.96, "isotope": "17O", "quadrupole_coupling_size_MHz": 0.705, "highest_NQR_line_MHz": 0.187}, "O18": {"Vzz_1e21_V_per_m2": 1.59, "asymmetry": 0.73, "isotope": "17O", "quadrupole_coupling_size_MHz": 0.983, "highest_NQR_line_MHz": 0.272}, "O19": {"Vzz_1e21_V_per_m2": 2.51, "asymmetry": 0.56, "isotope": "17O", "quadrupole_coupling_size_MHz": 1.55, "highest_NQR_line_MHz": 0.441}, "O20": {"Vzz_1e21_V_per_m2": -0.64, "asymmetry": 0.49, "isotope": "17O", "quadrupole_coupling_size_MHz": 0.397, "highest_NQR_line_MHz": 0.114}}}, "structure": {"cell": {"a": 6.865, "b": 7.735, "c": 8.713, "alpha": 101.8, "beta": 97.37, "gamma": 106.8}, "sites": [["La", "1a", 0, 0, 0], ["La", "1a", 0.0009, 0.5015, 0.0011], ["La", "1a", 0.2024, 0.3996, 0.3967], ["La", "1a", 0.3933, 0.8004, 0.801], ["La", "1a", 0.6143, 0.2055, 0.2044], ["La", "1a", 0.8026, 0.6064, 0.6057], ["U", "1a", 0.203, 0.9062, 0.4041], ["U", "1a", 0.403, 0.3049, 0.8032], ["U", "1a", 0.6046, 0.7021, 0.204], ["U", "1a", 0.8024, 0.1016, 0.6017], ["O", "1a", 0.0498, 0.7294, 0.8472], ["O", "1a", 0.062, 0.2278, 0.8209], ["O", "1a", 0.1564, 0.6995, 0.5271], ["O", "1a", 0.1585, 0.159, 0.5475], ["O", "1a", 0.2593, 0.0967, 0.2662], ["O", "1a", 0.2758, 0.6635, 0.2477], ["O", "1a", 0.3559, 0.5473, 0.9469], ["O", "1a", 0.3631, 0.1081, 0.9394], ["O", "1a", 0.4327, 0.0382, 0.6405], ["O", "1a", 0.4434, 0.5017, 0.6641], ["O", "1a", 0.5594, 0.9687, 0.3772], ["O", "1a", 0.5614, 0.5016, 0.3407], ["O", "1a", 0.6365, 0.8987, 0.0659], ["O", "1a", 0.6416, 0.4409, 0.0431], ["O", "1a", 0.7196, 0.3464, 0.7555], ["O", "1a", 0.7425, 0.901, 0.7384], ["O", "1a", 0.8565, 0.3129, 0.4742], ["O", "1a", 0.8684, 0.8509, 0.4533], ["O", "1a", 0.9487, 0.7763, 0.1806], ["O", "1a", 0.9566, 0.273, 0.1547]], "relaxed_in": "r²SCAN+U (U = 1 eV on uranium)", "starting_structure": "a calculated one from the Alexandria database"}, "ground_state": {"method": "r²SCAN+U", "program": "dft", "energy_above_hull_meV_per_atom": 0, "magnetic_order": "ferromagnetic", "kind_of_order_is_decided_in_this_method": false}, "notes_on_the_results": {"notes": ["In 10²¹ V/m², Vzz comes out as +16.0 (asymmetry 0.27) at U1, +20.1 (asymmetry 0.09) at U2, +29.3 (asymmetry 0.76) at U3 and +33.1 (asymmetry 0.51) at U4. That isn't given as a value, since the f shell may be partly filled, and this calculation can't be relied on for which of its orbitals are filled.", "Where the asymmetry is near 1, Vzz's sign and axis say little.", "The remaining notes are on the crystal's structure and ground state.", "The crystal's relaxation began in space group P-1 with 30 atoms in the primitive cell, and didn't keep that symmetry.", "The magnetic order is undecided, since the lowest states are too close to rank with confidence.", "The electrons with a U may settle in several states, and this is the lowest that a search found in this cell."]}, "run_times": {"this_property": ["r²SCAN+U single point with electric field gradients (30 atoms, 120 k-points, spin-polarised): 11 min on 16 vCPUs (Intel Xeon)."]}}